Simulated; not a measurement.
{"formula": "Na4SrCl6", "space_group": "Cmcm", "property": "spin–orbit splittings at the band edges", "method": {"name": "r²SCAN with spin–orbit coupling", "program": "dft", "known_error": "In our tests on 11 semiconductors with no atom heavier than tellurium, r²SCAN's split-off energies were typically 5% under the measured ones (in Carrier and Wei, arXiv:cond-mat/0403409), while its gaps are usually too narrow, and its spin splittings have had only one test against measurement (Sakano et al., arXiv:1205.3005)."}, "notes": ["The bands, and so the gap, were made self-consistent with spin–orbit coupling, with no atom moved.", "The crystal has an inversion, which with time reversal keeps every level twofold, so no band's spins are split.", "The remaining notes are on the crystal's structure and ground state.", "The gap of a halide in r²SCAN is typically 25 to 35% too narrow, by our tests."], "structure": {"cell": {"a": 4.003, "b": 13.054, "c": 19.936}, "sites": [["Na", "8f", 0, 0.0935, 0.1256], ["Na", "8f", 0, 0.3605, 0.0396], ["Sr", "4c", 0, 0.841, 0.25], ["Cl", "4a", 0, 0, 0], ["Cl", "4c", 0, 0.1823, 0.25], ["Cl", "8f", 0, 0.2701, 0.5882], ["Cl", "8f", 0, 0.4488, 0.164]], "relaxed_in": "r²SCAN", "starting_structure": "a calculated one from the Alexandria database"}, "values": {"r²SCAN_gap_without_the_coupling_eV": 5.9, "r²SCAN_gap_with_the_coupling_eV": 5.88, "valence_top_at": "Γ", "conduction_bottom_at": "Γ", "valence_spin_splitting_meV": 0, "valence_spin_splitting_coefficient_α_eV_Å": 0, "conduction_spin_splitting_meV": 0, "conduction_spin_splitting_coefficient_α_eV_Å": 0}, "ground_state": {"method": "r²SCAN", "program": "dft", "energy_above_hull_meV_per_atom": 15, "magnetic_order": "none"}, "notes_on_the_results": {"notes": ["Without the coupling, neither edge is a threefold level that lies clear of the other bands, so no split-off energy is given."]}, "run_times": {"this_property": ["r²SCAN+SOC single point with band energies (22 atoms, 24 k-points, with a search for the band edges over many further k-points): 15 s on 16 vCPUs (Intel Xeon)."]}}